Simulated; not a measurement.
{"fragment": "SiH3", "formula": "SiH3", "covered_by": "CH3*, 6 in the cell, or 5.2 a nm²", "face": "NiSi₂(111)", "about": "Part of a network of reactions for the thermal atomic layer deposition of NiSi2 on itself. The slab was cut from the crystal at rev-vdW-DF2's lattice (a = 5.437 Å), and is 10.9 Å thick, with its lowest 50% of atoms held and Si outermost. In rev-vdW-DF2 it had the lowest surface energy of 18 endings of 9 low-index faces that aren't polar, each in its smallest cell, at chemical potentials midway between those of the film's equilibria with its two neighbouring solids. In rev-vdW-DF2's tests of this slab with Cl, CO and an adatom, a finer k-mesh than the energies' moved an energy of adsorption by up to 0.02 eV (2.5%), a wider cell (where the site was the same) by 0.009 eV (1.1%), and more held layers by 0.01 eV (1.2%), where the percentages are of those energies' mean size.", "method": "Plane-wave PAW DFT in our DFT code. rev-vdW-DF2 made the structures and vibrations, from starts that learned potentials proposed, and r²SCAN+rVV10, optB88-vdW and RPBE are single points on those structures. optB88-vdW is close kin to rev-vdW-DF2, so their agreement shows little. RPBE has no dispersion, so it binds large fragments too weakly, to the slab and to each other. A star marks what is adsorbed. Energies are electronic, with no zero-point energy unless they say so. PET-MAD ran with D3 dispersion. The slab is Ni36Si72, with its lowest 54 atoms held, in a cell of 1.15 nm² by 27.5 Å, with a dipole correction. Its k-mesh is 2×2 shifted for structures and 3×3 shifted for energies, which are extrapolated from a Gaussian smearing of 0.2 eV. Each energy had a search for lower electronic states. rev-vdW-DF2's also tested for a magnet, and the other methods have spin only where it found one. In a bond or a structure the slab's atoms are marked (s) and the layer's (l), and z is from the slab's highest atom under the layer alone. Atoms count as bonded within 1.22 times the sum of their covalent radii plus 0.1 Å, and hollows of different stacking aren't told apart. Wavenumbers are with the slab held still, so by the reduced mass the stretch of a bond to one of its atoms is too low, by up to about half where that atom is much the lighter. The layer is held still too, so the stretch of a heavy atom's bond to one of its light atoms can be several times too low. The layer's copies are spectators, and whatever the equation names is added to them. Every structure has that same count, which stay whole on the slab but are arranged anew, and its energy is taken against the layer alone, as its own search arranged it, which needn't be the lowest way. What is added can squeeze the spectators into the rest of a small cell, which can cost more than on a wide face at this coverage. Only a metal atom that is added, bare or in a complex, may bond to spectators, and not if one of its ligands is their like. Any other bond to one counts as another species, and so as another step. Whether such a layer would form, or last at a process's temperature, isn't tested here.", "the_layer_alone_in_rev-vdW-DF2": {"copies_by_their_bonds": {"C to 1 Si": 6}}, "known_errors": ["Against 9 binding energies of H, O and small molecules on Ru, Rh and Ir, derived from measurements, the mean absolute error was 0.33 eV (29% of the mean size) in rev-vdW-DF2, 0.49 (43%) in r²SCAN+rVV10, 0.33 (29%) in optB88-vdW and 0.29 (25%) in RPBE. In rev-vdW-DF2, all of them were too strong. RPBE's error is mostly that of NH₃ and two alkanes, which it binds too weakly or not at all. In rev-vdW-DF2, 7 differences between them of over 0.2 eV (0.61 on average) were 25% off, and 100% had the right sign. So rev-vdW-DF2 missed our pass mark (0.2 eV and 25%, with differences under 50% off and 85% right in sign). Trends between faces are barely tested. No measured case had a halogen, a precursor or a large ligand, or was on Mo or a compound.", "That check is of clean faces. Among spectators only two values were checked, water's binding among O on Ru and CO's barrier to burning among O on Rh (with 0.44 of a layer, against the measured 0.5), and the mean absolute error was 0.18 eV (20% of the mean size) in rev-vdW-DF2, 0.33 (37%) in r²SCAN+rVV10, 0.18 (21%) in optB88-vdW and 0.27 (30%) in RPBE. These are too few for a pass.", "A lower arrangement may exist. A fragment that is no step's reactant has seldom had such a start.", "Of 161 random states and tops on covered faces, a search twice as long from another seed found one lower by over 0.1 eV for 29 (18%), by 1.12 eV at most, and only a higher one for 25. It found one for 1 of the 2 that had none.", "In 14 random cases with no spin in the narrower cells, VASP's r²SCAN+rVV10 gave the saddles' heights over their two ends within 0.008 eV of this program's on average (1.0% of their mean size), and 0.04 eV at worst."], "search": "The learned potential PET-MAD relaxed 65 starts, and then 32 changes to the lowest. Some were set aside, as a spectator rose out of contact with the slab (4 starts). Another learned potential relaxed the lowest again. DFT relaxed 5 of the proposed structures.", "reaction": "SiH4(g) → SiH3* + 0.5 H2(g)", "its_energy_eV": {"covered": {"rev-vdW-DF2": -0.44, "r²SCAN+rVV10": -0.55, "optB88-vdW": -0.46, "RPBE": 0.2, "range": "0.75 eV, 182% of their mean size (0.11 eV without RPBE)", "signs": "differ, but only by RPBE's"}, "clean": {"rev-vdW-DF2": -0.65, "r²SCAN+rVV10": -0.75, "optB88-vdW": -0.67, "RPBE": -0.29}}, "rise_from_the_clean_face_eV": {"rev-vdW-DF2": 0.21, "r²SCAN+rVV10": 0.2, "optB88-vdW": 0.2, "RPBE": 0.49, "range": "0.29 eV, 105% of their mean size (0.01 eV without RPBE)", "signs": "agree"}, "in_rev-vdW-DF2": {"bonded": "Si to 1 Si", "bonded_on_the_clean_face": "Si to 1 Si", "bonds_to_the_slab_Å": {"Si1–Si(s)": [2.35]}, "own_bonds_Å": {"Si1–H2": 1.5, "Si1–H3": 1.5, "Si1–H4": 1.5}, "bader_charge_e": -0.0, "bader_charges_e": {"Si1": 1.95, "H2": -0.66, "H3": -0.65, "H4": -0.65}, "work_function_eV": {"the_layer_alone": 4.17, "with_it": 4.2}, "wavenumbers_cm-1": "80 94 244 276 472 480 828 895 910 2099 2133 2143", "to_the_nearest_spectators_Å": ["H4–H(l) 2.19", "H2–H(l) 2.39", "H2–H(l) 2.69"], "structure_Å": "Si1 0.00 0.00 2.26; H2 0.00 1.22 3.13; H3 -1.19 -0.83 2.62; H4 1.22 -0.80 2.58; Si(s) -0.04 0.48 -0.04; H(l) 3.35 -0.35 2.30; H(l) 1.16 3.13 2.30; H(l) -0.96 3.58 2.29"}, "run_times": ["a search for a fragment's layers with the learned potential PET-MAD (180 atoms): 7,710 s on 16 vCPUs (AMD EPYC).", "anneals by molecular dynamics, and relaxations with a learned potential, and not DFT (132 atoms): 97 s on one shared H100.", "relaxations with a learned potential, and not DFT, 2 runs (132 to 136 atoms): 1 s each on one shared H100.", "rev-vdW-DF2 relaxation of a slab in our DFT code, 8 runs (132 to 136 atoms): 80 to 335 s each on 16 vCPUs (AMD EPYC, Intel Xeon).", "rev-vdW-DF2 single point on a slab in our DFT code, with a search for lower electronic states, 4 runs (132 to 136 atoms): 97 to 570 s each on 16 vCPUs (AMD EPYC, Intel Xeon).", "a search for a fragment's poses with the learned potential PET-MAD (112 atoms): 227 s on 16 vCPUs (AMD EPYC).", "a search for a fragment's poses among spectators with the learned potential PET-MAD (136 atoms): 476 s on 16 vCPUs (Intel Xeon).", "r²SCAN+rVV10 single point on a slab in our DFT code, with a search for lower electronic states, 2 runs (132 to 136 atoms): 169 to 200 s each on 16 vCPUs (AMD EPYC).", "optB88-vdW single point on a slab in our DFT code, with a search for lower electronic states, 2 runs (132 to 136 atoms): 85 to 100 s each on 16 vCPUs (AMD EPYC, Intel Xeon).", "RPBE single point on a slab in our DFT code, with a search for lower electronic states, 2 runs (132 to 136 atoms): 51 to 65 s each on 16 vCPUs (AMD EPYC).", "rev-vdW-DF2 force constants of an adsorbate by finite differences in our DFT code (136 atoms): 573 s on 16 vCPUs (Intel Xeon)."]}